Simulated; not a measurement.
{"formula": "Ti5AgZn4", "space_group": "P4/mmm", "property": "plasma frequency and Fermi velocity", "method": {"name": "r²SCAN", "program": "The DFT code and BoltzTraP2 26.3.1", "known_error": "In our tests on 28 metals, its plasma frequencies missed the measured ones by 13% in the median and were mostly too high, most of all in the magnets Fe and FeSn, at 1.7 and 2.6 times the measured."}, "notes": ["BoltzTraP2 interpolated the bands from 1300 irreducible k-points. The sums over the Fermi surface are at 300 K, without spin–orbit coupling. The plasma frequency is Drude's, unscreened. All electrons are taken to have one mean free path λ, which isn't calculated. Correlations that make electrons heavier are left out.", "These are the figures of the magnetic order that is given, and can change much with that order.", "The remaining notes are on the crystal's structure and ground state.", "r²SCAN can give a metal moments that are too large, or that the real one lacks, and can choose the wrong order."], "caution": "The crystal's structure or ground state is in some doubt; see the notes after the results.", "values": {"plasma_frequency_eV": 4.09, "rms_fermi_velocity_1e5_m_per_s": 4.35, "resistivity_times_mean_free_path_1e-16_ohm_m2": 13.5, "lowest_plasma_frequency_eV": 1.62, "highest_plasma_frequency_eV": 4.88, "resistivity_times_mean_free_path_along_best_axis_1e-16_ohm_m2": 9.66, "resistivity_times_mean_free_path_along_worst_axis_1e-16_ohm_m2": 69.4}, "structure": {"cell": {"a": 2.835, "c": 19.549}, "sites": [["Ti", "1a", 0, 0, 0], ["Ti", "2g", 0, 0, 0.1957], ["Ti", "2g", 0, 0, 0.3914], ["Ag", "1d", 0.5, 0.5, 0.5], ["Zn", "2h", 0.5, 0.5, 0.098], ["Zn", "2h", 0.5, 0.5, 0.2944]], "relaxed_in": "r²SCAN", "starting_structure": "a calculated one from the Alexandria database"}, "ground_state": {"method": "r²SCAN", "program": "dft", "energy_above_hull_meV_per_atom": 23, "magnetic_order": "antiferromagnetic", "kind_of_order_is_decided_in_this_method": false}, "notes_on_the_results": {"notes": ["The plasma frequency is 4.88 eV in the ab plane and 1.62 along c, with a root mean square of 4.09. On their own k-mesh, these sums have 0.53 states per eV and atom at the Fermi level.", "The resistivity times λ is 9.66 × 10⁻¹⁶ Ω m² in the ab plane and 69.4 along c, with a harmonic mean of 13.5.", "The remaining notes are on the crystal's structure and ground state.", "The crystal's relaxation moved far from the starting structure.", "The magnetic order is undecided, since the lowest states are too close to rank with confidence."]}, "run_times": {"this_property": ["r²SCAN single point with band energies, 12 runs (20 atoms, 338 k-points, spin-polarised): from 37 s (bands at 45 k-points) to 4.5 min (bands at 320 k-points) on 16 vCPUs, summing to 21 min.", "BoltzTraP2, band interpolation and Boltzmann transport, 5 runs (20 atoms): from 8 s (34 bands, 45 irreducible k-points) to 28 s (36 bands, 1,300 irreducible k-points) on 4 vCPUs (AMD EPYC), summing to 63 s.", "Together these used 5.6 vCPU-hours."]}}